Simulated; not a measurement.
{"fragment": "CN", "formula": "CN", "covered_by": "Al(CH3)*, 6 in the cell, or 6.6 a nm²", "face": "CoAl(110)", "about": "Part of a network of reactions for the thermal atomic layer deposition of CoAl on itself. The slab was cut from the crystal at rev-vdW-DF2's lattice (a = 2.839 Å), and is 6.2 Å thick, with its lowest 50% of atoms held and Al and Co outermost. It's the face that NiAl and RhAl have lowest in rev-vdW-DF2, and its surface energy is 5% above that of CoAl's own lowest, (210), at the middle of the film's range of chemical potentials. In rev-vdW-DF2's tests of this slab with Cl, CO and an adatom, a finer k-mesh than the energies' moved an energy of adsorption by up to 0.02 eV (0.8%), a wider cell (where the site was the same) by 0.006 eV (0.3%), and more held layers by 0.04 eV (1.9%), where the percentages are of those energies' mean size. The clean slab has no moment in rev-vdW-DF2, but r²SCAN+rVV10 has a magnetic state that is 41 meV an atom lower, which isn't used.", "method": "Plane-wave PAW DFT in our DFT code. rev-vdW-DF2 made the structures and vibrations, from starts that learned potentials proposed, and r²SCAN+rVV10, optB88-vdW and RPBE are single points on those structures. optB88-vdW is close kin to rev-vdW-DF2, so their agreement shows little. RPBE has no dispersion, so it binds large fragments too weakly, to the slab and to each other. A star marks what is adsorbed. Energies are electronic, with no zero-point energy unless they say so. PET-MAD ran with D3 dispersion. The slab is Al32Co32, with its lowest 32 atoms held, in a cell of 0.91 nm² by 25 Å, with a dipole correction. Its k-mesh is 2×2 shifted for structures and 3×3 shifted for energies, which are extrapolated from a Gaussian smearing of 0.2 eV. Each energy had a search for lower electronic states. rev-vdW-DF2's also tested for a magnet, and the other methods have spin only where it found one. In a bond or a structure the slab's atoms are marked (s) and the layer's (l), and z is from the slab's highest atom under the layer alone. Atoms count as bonded within 1.22 times the sum of their covalent radii plus 0.1 Å, and hollows of different stacking aren't told apart. Wavenumbers are with the slab held still, so by the reduced mass the stretch of a bond to one of its atoms is too low, by up to about half where that atom is much the lighter. The layer is held still too, so the stretch of a heavy atom's bond to one of its light atoms can be several times too low. The layer's copies are spectators, and whatever the equation names is added to them. Every structure has that same count, which stay whole on the slab but are arranged anew, and its energy is taken against the layer alone, as its own search arranged it, which needn't be the lowest way. What is added can squeeze the spectators into the rest of a small cell, which can cost more than on a wide face at this coverage. Only a metal atom that is added, bare or in a complex, may bond to spectators, and not if one of its ligands is their like. Any other bond to one counts as another species, and so as another step. Whether such a layer would form, or last at a process's temperature, isn't tested here.", "the_layer_alone_in_rev-vdW-DF2": {"copies_by_their_bonds": {"Al to 2 Al and 2 Co": 6}, "contacts_of_bonding_length_between_copies": {"Al–Al": 4}}, "known_errors": ["Against 9 binding energies of H, O and small molecules on Ru, Rh and Ir, derived from measurements, the mean absolute error was 0.33 eV (29% of the mean size) in rev-vdW-DF2, 0.49 (43%) in r²SCAN+rVV10, 0.33 (29%) in optB88-vdW and 0.29 (25%) in RPBE. In rev-vdW-DF2, all of them were too strong. RPBE's error is mostly that of NH₃ and two alkanes, which it binds too weakly or not at all. In rev-vdW-DF2, 7 differences between them of over 0.2 eV (0.61 on average) were 25% off, and 100% had the right sign. So rev-vdW-DF2 missed our pass mark (0.2 eV and 25%, with differences under 50% off and 85% right in sign). Trends between faces are barely tested. No measured case had a halogen, a precursor or a large ligand, or was on Mo or a compound.", "That check is of clean faces. Among spectators only two values were checked, water's binding among O on Ru and CO's barrier to burning among O on Rh (with 0.44 of a layer, against the measured 0.5), and the mean absolute error was 0.18 eV (20% of the mean size) in rev-vdW-DF2, 0.33 (37%) in r²SCAN+rVV10, 0.18 (21%) in optB88-vdW and 0.27 (30%) in RPBE. These are too few for a pass.", "A lower arrangement may exist. A fragment that is no step's reactant has seldom had such a start.", "Of 161 random states and tops on covered faces, a search twice as long from another seed found one lower by over 0.1 eV for 29 (18%), by 1.12 eV at most, and only a higher one for 25. It found one for 1 of the 2 that had none.", "In 14 random cases with no spin in the narrower cells, VASP's r²SCAN+rVV10 gave the saddles' heights over their two ends within 0.008 eV of this program's on average (1.0% of their mean size), and 0.04 eV at worst."], "search": "The learned potential PET-MAD relaxed 72 starts, and then 32 changes to the lowest. Some were set aside, as it bonded to a spectator (58 starts). Another learned potential relaxed the lowest again. DFT relaxed 5 of the proposed structures.", "reaction": "CH4(g) + NH3(g) → CN* + 3.5 H2(g)", "its_energy_eV": {"covered": {"rev-vdW-DF2": 2.33, "r²SCAN+rVV10": 2.38, "optB88-vdW": 2.29, "RPBE": 3.18, "range": "0.89 eV, 35% of their mean size (0.09 eV without RPBE)", "signs": "agree"}, "clean": {"rev-vdW-DF2": 1.63, "r²SCAN+rVV10": 1.74, "optB88-vdW": 1.58, "RPBE": 2.22}}, "rise_from_the_clean_face_eV": {"rev-vdW-DF2": 0.7, "r²SCAN+rVV10": 0.65, "optB88-vdW": 0.7, "RPBE": 0.95, "range": "0.30 eV, 40% of their mean size (0.05 eV without RPBE)", "signs": "agree"}, "in_rev-vdW-DF2": {"bonded": "C to 1 Al and 2 Co", "bonded_on_the_clean_face": "C to 1 Al and 2 Co; N to 1 Al and 1 Co", "bonds_to_the_slab_Å": {"C1–Co(s)": [1.82, 2.16], "C1–Al(s)": [2.28]}, "own_bonds_Å": {"C1–N2": 1.21}, "bader_charge_e": -1.04, "bader_charges_e": {"C1": 0.18, "N2": -1.22}, "work_function_eV": {"the_layer_alone": 4.23, "with_it": 4.29}, "wavenumbers_cm-1": "72 114 323 353 446 1804", "to_the_nearest_spectators_Å": ["C1–Al(l) 2.70", "N2–Al(l) 3.56", "N2–Al(l) 3.81"], "structure_Å": "C1 0.00 0.00 1.31; N2 -0.81 -0.49 2.07; Al(s) -1.56 0.85 -0.11; Co(s) -0.67 -1.46 -0.13; Co(s) 0.93 0.80 -0.05; Al(l) 1.79 1.95 1.84; Al(l) -3.29 2.05 1.84; Al(l) -4.61 -0.49 1.84"}, "doubts": ["Some of these results are doubtful; see the notes after them."], "notes_on_the_results": {"doubts": ["CN* had the program's warning on its electronic state: unconfirmed nonmagnetic state."]}, "run_times": ["a search for a fragment's layers with the learned potential PET-MAD (119 atoms): 3,109 s on 16 vCPUs (AMD EPYC).", "anneals by molecular dynamics, and relaxations with a learned potential, and not DFT (94 atoms): 116 s on one shared H100.", "relaxations with a learned potential, and not DFT, 2 runs (94 to 96 atoms): 1 s each on one shared H100.", "rev-vdW-DF2 relaxation of a slab in our DFT code, 9 runs (94 to 96 atoms): 56 to 232 s each on 16 vCPUs (AMD EPYC, Intel Xeon).", "rev-vdW-DF2 single point on a slab in our DFT code, with a search for lower electronic states, 3 runs (94 to 96 atoms): 27 to 1,271 s each on 16 vCPUs (AMD EPYC, Intel Xeon).", "a search for a fragment's poses with the learned potential PET-MAD (66 atoms): 172 s on 16 vCPUs (AMD EPYC).", "a search for a fragment's poses among spectators with the learned potential PET-MAD (96 atoms): 595 s on 16 vCPUs (AMD EPYC).", "r²SCAN+rVV10 single point on a slab in our DFT code, with a search for lower electronic states, 2 runs (94 to 96 atoms): 90 to 108 s each on 16 vCPUs (AMD EPYC).", "optB88-vdW single point on a slab in our DFT code, with a search for lower electronic states, 2 runs (94 to 96 atoms): 38 to 39 s each on 16 vCPUs (AMD EPYC).", "RPBE single point on a slab in our DFT code, with a search for lower electronic states, 2 runs (94 to 96 atoms): 34 to 42 s each on 16 vCPUs (AMD EPYC, Intel Xeon).", "rev-vdW-DF2 force constants of an adsorbate by finite differences in our DFT code (96 atoms): 151 s on 16 vCPUs (AMD EPYC)."]}